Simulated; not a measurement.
{"formula": "ZrTaMn2Ir2Al2", "space_group": "P-4m2", "property": "optical response and colour of a metal", "method": {"name": "r²SCAN", "program": "dft", "known_error": "In our tests on 21 metals, its reflectance near 633 nm missed the measured one by 4 percentage points in the median, but by 19 to 28 in copper, TiN and AuAl₂, and in an earlier test by 38 in VN."}, "notes": ["The spectrum is that of independent particles, without local fields or spin–orbit coupling. The free electrons' damping isn't calculated, but taken as 0.1 eV. The transitions between bands are smeared by 0.1 eV, and their lifetimes, which would smooth peaks and dips, are left out.", "A reflectance is a flat surface's at normal incidence, and the colour is that of its mirror reflection in daylight. They and ε are means over polarisations. The film is free-standing and has that mean ε, and the sunlight is AM1.5G. The sphere is far smaller than the wavelength, and a value for a range is a mean over photon energy. The dip is the lowest clear local minimum from 390 to 750 nm, and its place is only rough.", "These are the figures of the magnetic order that is given, and can change much with that order. The plasma energy and colour can be far off if the moments are false.", "The lowest plasmon is taken as the first energy at which ε₁ rises through zero with an ε₂ under 2, or under 5 if that zero is sharp. The strongest peak of energy loss can lie far higher. Over 8 eV ε₁ often grazes zero, so the plasmon can be many eV wide, and another zero could have counted. Its energy hasn't been tested against measurement.", "The remaining notes are on the crystal's structure and ground state.", "r²SCAN can give a metal moments that are too large, or that the real one lacks, and can choose the wrong order."], "values": {"unscreened_plasma_energy_of_free_electrons_eV": 2.55, "least_unscreened_plasma_energy_over_polarisations_eV": 2.48, "polarisation_of_plasmon_and_onset": "none, as they are those of the mean ε", "lowest_plasmon_eV": 18.63, "interband_onset_eV": null, "reflectance_percent": {"450 nm": 43, "550 nm": 46, "633 nm": 48, "650 nm": 48}, "permittivity_at_633_nm": {"ε1": 7.8, "ε2": 19}, "dip_in_reflectance": {"wavelength_nm": 430, "reflectance_percent": 42}, "interband_ε2": {"0.5 eV": 36, "0.75 eV": 41, "1 eV": 31, "1.25 eV": 25, "1.5 eV": 19, "2 eV": 18, "3 eV": 15, "5 eV": 13}, "colour_CIELAB": {"L*": 74, "a*": 0, "b*": 3, "C*": 3}, "sunlight_absorbed_by_an_opaque_piece_percent": 49, "daylight_through_a_10_nm_film_percent": 25, "width_of_hyperbolic_range_eV": 0.0, "absorption_of_a_small_sphere_in_water_um2_per_um3": {"400 to 700 nm": 11, "700 to 1350 nm": 5.0}, "mean_interband_ε2_from_800_to_2500_nm": 31}, "structure": {"cell": {"a": 4.426, "c": 6.315}, "sites": [["Zr", "1a", 0, 0, 0], ["Ta", "1c", 0.5, 0.5, 0.5], ["Mn", "2g", 0, 0.5, 0.258], ["Ir", "2g", 0, 0.5, 0.7395], ["Al", "1b", 0.5, 0.5, 0], ["Al", "1d", 0, 0, 0.5]], "relaxed_in": "r²SCAN", "starting_structure": "a calculated one from the Open Quantum Materials Database"}, "ground_state": {"method": "r²SCAN", "program": "dft", "energy_above_hull_meV_per_atom": 85, "magnetic_order": "antiferromagnetic"}, "notes_on_the_results": {"notes": ["The free electrons' plasma energy is 2.55 eV (2.5 across c and 2.7 along c). The mean ε₁ first rises through zero at 0.38 eV, but with an ε₂ of 47 that is too damped to count as a plasmon. The lowest zero that is sharp, or has little loss, is the plasmon at 18.63 eV.", "Up to 8 eV, the mean ε₂ of the transitions between bands has a local peak of 20 at 3.4 eV. It is already over 1 at 0.3 eV, the lowest energy that is looked at, so no onset is given. A clear window, in which it stays under 1 just above the plasmon, is looked for only where the plasmon lies under 5 eV.", "At 633 nm, depending on the polarisation, it reflects 49% across c and 44% along c, a contrast of 6 points by the unrounded values.", "The absorption of a small sphere of it in water has no strong, clear peak between 0.5 and 5 eV, but rises to 41 μm² per μm³ by 5 eV. The sphere's plasmon needs ε₁ near −3.5 and a small ε₂.", "From 4.12 eV to 4.77 eV, ε₁ is negative for one polarisation and positive for another, and that is the widest of several such stretches. But to count as hyperbolic it has to be larger in size than ε₂ in both, and no such range is 0.05 eV wide. Within that stretch it comes nearest at 4.53 eV, where ε is 0.85 + 15i across c and −0.84 + 15i along c."]}, "run_times": {"this_property": ["r²SCAN single point with independent-particle optics (8 atoms, 720 k-points, 180-point k-mesh for the optics, 117 bands, k·p interpolation between the k-points, spin-polarised): 37 s on 16 vCPUs (AMD EPYC)."]}}